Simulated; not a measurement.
{"series": "Permittivity and gap: perovskite ACeO₃, stress-free", "what_changes": "A", "about": "These values are gathered from the members' own records, and the series may have further members that aren't given here. A pair of members is compared in the methods that have both. The methods disagree on it if two put it in opposite orders, each by more than any stated margin, and it's otherwise too close to tell if one is within that margin. Signs are counted likewise. A percentage is null where the mean size is within the margin. Agreement between methods doesn't show that they're right.", "quantities": [{"quantity": "1000 over the mean static permittivity", "methods_and_checks": ["DFT in VASP at 0 K, in small ordered cells, from structures that the learned potential PET-MAD proposed. Each functional has its own relaxations. A ferroelectric cell's permittivity is that of one frozen domain. So a dopant or strain that makes it more polar can lower it here, and yet raise it at room temperature, by bringing the Curie point nearer. No such permittivity has a check against measurements. Of the checks against measurements that bear on such cells, r²SCAN+rVV10 passed 2 and missed none, as the members' records say."], "members": [{"member": "Ba", "r²SCAN+rVV10": 36.8, "PBEsol": 36.0, "LDA": 39.3}, {"member": "Sr", "r²SCAN+rVV10": 38.7, "PBEsol": 37.9, "LDA": 41.3}], "agreement": {"margin": 0.5, "all methods": {"on_each_member's_sign": {"agree": 2, "disagree": 0}, "on_each_pair's_order": {"agree": 1, "disagree": 0}}, "PBEsol against r²SCAN+rVV10": {"on_each_member's_sign": {"agree": 2, "disagree": 0}, "on_each_pair's_order": {"agree": 1, "disagree": 0}, "mean_difference": -0.8, "mean_absolute_difference_as_percent_of_the_mean_size": 2.1, "mean_absolute_difference_in_changes_between_members_as_percent_of_their_mean_size": 0.0}, "LDA against r²SCAN+rVV10": {"on_each_member's_sign": {"agree": 2, "disagree": 0}, "on_each_pair's_order": {"agree": 1, "disagree": 0}, "mean_difference": 2.55, "mean_absolute_difference_as_percent_of_the_mean_size": 6.8, "mean_absolute_difference_in_changes_between_members_as_percent_of_their_mean_size": 5.3}}}, {"quantity": "the permittivity between fields of ±1 MV/cm along the most polarisable axis", "methods_and_checks": ["DFT in VASP at 0 K, in small ordered cells, from structures that the learned potential PET-MAD proposed. Each functional has its own relaxations. For such cells it has no check against measurements."], "members": [{"member": "Ba", "r²SCAN+rVV10": 27.6, "PBEsol": 28.6, "LDA": 26.2}, {"member": "Sr", "r²SCAN+rVV10": 33.3, "PBEsol": 33.9, "LDA": 31.0}], "agreement": {"margin": 0.9, "all methods": {"on_each_member's_sign": {"agree": 2, "disagree": 0}, "on_each_pair's_order": {"agree": 1, "disagree": 0}}, "PBEsol against r²SCAN+rVV10": {"on_each_member's_sign": {"agree": 2, "disagree": 0}, "on_each_pair's_order": {"agree": 1, "disagree": 0}, "mean_difference": 0.8, "mean_absolute_difference_as_percent_of_the_mean_size": 2.6, "mean_absolute_difference_in_changes_between_members_as_percent_of_their_mean_size": 7.0}, "LDA against r²SCAN+rVV10": {"on_each_member's_sign": {"agree": 2, "disagree": 0}, "on_each_pair's_order": {"agree": 1, "disagree": 0}, "mean_difference": -1.85, "mean_absolute_difference_as_percent_of_the_mean_size": 6.1, "mean_absolute_difference_in_changes_between_members_as_percent_of_their_mean_size": 15.8}}}, {"quantity": "the gap, in eV", "methods_and_checks": ["DFT in VASP at 0 K, in small ordered cells, from structures that the learned potential PET-MAD proposed. Each functional has its own relaxations, but for the hybrids and any G₀W₀, which are on the r²SCAN+rVV10 structures. Of the checks against measurements that bear on such cells, HSE06 passed 1 and missed none, as the members' records say."], "members": [{"member": "Ba", "r²SCAN+rVV10": 2.47, "PBEsol": 2.22, "LDA": 2.2, "HSE06": 4.12, "dielectric-dependent hybrid": 4.18}, {"member": "Sr", "r²SCAN+rVV10": 2.55, "PBEsol": 2.3, "LDA": 2.29, "HSE06": 4.21, "dielectric-dependent hybrid": 4.34}], "agreement": {"margin": 0.02, "all methods": {"on_each_member's_sign": {"agree": 2, "disagree": 0}, "on_each_pair's_order": {"agree": 1, "disagree": 0}}, "PBEsol against r²SCAN+rVV10": {"on_each_member's_sign": {"agree": 2, "disagree": 0}, "on_each_pair's_order": {"agree": 1, "disagree": 0}, "mean_difference": -0.25, "mean_absolute_difference_as_percent_of_the_mean_size": 10.0, "mean_absolute_difference_in_changes_between_members_as_percent_of_their_mean_size": 0.0}, "LDA against r²SCAN+rVV10": {"on_each_member's_sign": {"agree": 2, "disagree": 0}, "on_each_pair's_order": {"agree": 1, "disagree": 0}, "mean_difference": -0.265, "mean_absolute_difference_as_percent_of_the_mean_size": 10.6, "mean_absolute_difference_in_changes_between_members_as_percent_of_their_mean_size": 12.5}, "HSE06 against r²SCAN+rVV10": {"on_each_member's_sign": {"agree": 2, "disagree": 0}, "on_each_pair's_order": {"agree": 1, "disagree": 0}, "mean_difference": 1.66, "mean_absolute_difference_as_percent_of_the_mean_size": 65.9, "mean_absolute_difference_in_changes_between_members_as_percent_of_their_mean_size": 12.5}, "dielectric-dependent hybrid against r²SCAN+rVV10": {"on_each_member's_sign": {"agree": 2, "disagree": 0}, "on_each_pair's_order": {"agree": 1, "disagree": 0}, "mean_difference": 1.75, "mean_absolute_difference_as_percent_of_the_mean_size": 69.7, "mean_absolute_difference_in_changes_between_members_as_percent_of_their_mean_size": 100.0}}}]}